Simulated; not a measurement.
{"title": "H₂O breaking the Si–O back bond of (*O)₃Si(OH), on amorphous SiO₂ with 4.1 OH per nm², at site 3", "sort": "cleavage of a back bond", "process": "chemical etching, by neutral molecules or atoms in a vacuum, with no ions, light or solvent", "equation": "(*O)₃Si(OH) + H₂O(g) → (*O)₂Si(OH)₂ + *OH", "notation": "A star marks an atom that is bound to the rest of the solid, a dot a dangling bond, and (g) one molecule or atom in the gas.", "surface": "amorphous SiO₂ with 4.1 OH per nm². The values are those of this slab's site 3 alone, and a glass's other sites can differ widely, even with the same formula.", "molecules": ["H₂O, water"], "series": [{"series": "A molecule breaks one of a surface atom's bonds (the proton's relay: none; the surface: amorphous SiO₂ with 4.1 OH per nm²; the site: 3; the bond: to *O (a back bond); the atom's end groups: (OH); the atom's bonds to the solid: 3)", "what_changes": "the etchant", "here": "H₂O"}, {"series": "A molecule breaks one of a surface atom's bonds (the etchant: H₂O; the surface: amorphous SiO₂ with 4.1 OH per nm²; the site: 3; the bond: to *O (a back bond); the atom's end groups: (OH); the atom's bonds to the solid: 3)", "what_changes": "the proton's relay", "here": "none"}, {"series": "A molecule breaks one of a surface atom's bonds (the etchant: H₂O; the proton's relay: none; the surface: amorphous SiO₂ with 4.1 OH per nm²; the site: 3; the bond: to *O (a back bond); the atom's bonds to the solid: 3)", "what_changes": "the atom's end groups", "here": "(OH)"}, {"series": "A molecule breaks one of a surface atom's bonds (the etchant: H₂O; the proton's relay: none; the atom's end groups: (OH); the atom's bonds to the solid: 3; the kind of bond: one to the solid)", "what_changes": "the surface and its site, and where an atom has unlike bonds the one that breaks", "here": "amorphous SiO₂ with 4.1 OH per nm²; site 3; (*O)₃Si(OH); bond to *O (a back bond)"}, {"series": "A molecule breaks one of a surface atom's bonds (the etchant: H₂O; the proton's relay: none; the surface: amorphous SiO₂ with 4.1 OH per nm²; the site: 3; the atom's end groups at first: (OH); the kind of bond: one to the solid; the earlier steps' gas: H₂O)", "what_changes": "the number of earlier steps on that atom", "here": "0, (*O)₃Si(OH), bond to *O (a back bond)"}], "method": {"slab": "The slab was cut from a glass that the learned potential PET-MAD-S 1.6 quenched from the melt, and that r²SCAN+rVV10 relaxed to zero stress. Its lower part is held, and the cut bonds there are capped with H or OH. That potential chose which silanols to condense, and annealed the top, and r²SCAN+rVV10 then chose among several forms. For this record DFT relaxed all but the 34 held atoms of the slab's 101 (Si₂₉H₁₂O₆₀), in a periodic cell of 12.05 by 12.04 Å at 91° (1.45 nm²) that is 27.5 Å high.", "dft": "Plane-wave PAW DFT, with a cutoff of 540 eV (around which the plane waves fade out), the Γ point alone, Gaussian smearing of 0.01 eV and a dipole correction. Each gas is one molecule in a box, at the same cutoff. Structures were converged on r²SCAN+rVV10's own forces, to 0.03 eV/Å unless a doubt says otherwise, by our optimiser, in which a learned potential only chooses the next point. Each energy is then a single point with a search for lower electronic states, magnetic ones included. The values in HSE06-D3(BJ), rev-vdW-DF2, RPBE and ωB97M-V are such single points on r²SCAN+rVV10's structures, and not those methods' own minima or saddles. RPBE has no dispersion term, so can put a state that dispersion binds, as it does a large adsorbed molecule, far too high.", "search": "Paths were searched with the potential PET-MAD (PET-MAD-S 1.6, learned from r²SCAN without spin), with D3(BJ) added. From 3 choices of reacting atoms it relaxed 179 poses with the bonds half made, tried to climb from 26 of them to saddles, and drove the bonds from 16 other starts, and found 42 paths, repeats included. 7 of the lowest paths were then tried in DFT. The record gives one that runs downhill from the gas if there is one, and otherwise the lowest, preferring those without side reactions. Each saddle has a negative curvature in DFT, and was followed down on both sides. A lower path, or another reaction altogether, may exist. Any barrier between the gas and the path's start wasn't searched for in DFT. Beside those counts, a second search from 40 new starts, with another learned potential, offered DFT two further paths. The lowest product was also sought by a second search, from new starts. DFT also relaxed an adsorbed form that an earlier search had met on this surface, for this step or another. That gave the adsorbed complex.", "clusters": "A value “on a cluster” is the slab's in ωB97M-V, plus the named method's less ωB97M-V's on H8O5Si2, which is cut from each structure around the reacting atoms, with H on its 5 cut bonds. A gas is its own cluster. Those runs are the DFT code's, all-electron and scalar-relativistic, with the functionals in x2c-TZVPPall with added diffuse functions, and with no counterpoise correction. CCSD(T) is on restricted Hartree–Fock orbitals, with a frozen core and frozen natural orbitals, in x2c-TZVPPall, and MP2 adds the step to x2c-QZVPPall with diffuse functions, without extrapolating. Whatever the cluster leaves out, such as most of a molecule's binding by dispersion, stays the hybrid's. As a test of the cut, the change from r²SCAN+rVV10 to ωB97M-V in the barrier differs by 0.03 eV between cluster and slab, or 2% of that value. The lowest product has a cluster of its own, around its reacting atoms and any other changed bonds, which is cut from the surface before the step too. No test of that cut is given.", "zero_point_terms": "They are harmonic, from the vibrations of 10 atoms at and around the reacting bonds, with all the others held.", "warnings": "The optimiser's points go through the program's interface for dynamics, which can warn of a trajectory's energy whenever the search jumps to an unrelated structure. A real change of electronic state at a given structure shows against its single point, and is then listed as a doubt."}, "known_errors": ["Where 17 saddles from the same search were set against experiments, mostly for small molecules on silicon and metals, r²SCAN+rVV10's energy from the gas was off by 0.38 eV on average (70% of their mean size), and too low in 16. Against seven measured activation energies of eliminations from silanes, halodisilanes and germanes in the gas, r²SCAN+rVV10 with zero-point terms was off by 0.18 eV on average (8%), and missed our mark on the changes between like reactions (0.28 eV off, or about 100% of their mean size). On those molecules ωB97M-V (7%) and CCSD(T) (5%) met our marks. The highest step of one atom's removal didn't predict the measured activation energies of eight whole etches of Si and SiO₂, and missed our mark. Three of those, all by halogens or their atoms, had a stage for which no path to a stable product was found, and the other five were off by 0.8 eV on average (about 80%).", "In a random 44 steps with a whole barrier, a harder search from another seed moved that by a mean 0.04 eV (3%), and lowered no highest saddle by over 0.05 eV, but in two it found only a barrier 0.3 or 0.5 eV (5 or 48%) higher. Of eight with a partial or stray path, it lowered one by 1.05 eV (75% of those barriers' mean). Of 11 with no barrier, it gave a saddle in one. ", "Energies are electronic ones, extrapolated to no smearing, with no zero-point, thermal or entropy terms and no spin–orbit coupling. They hold for this slab and coverage, and the slab's size wasn't varied for this case."], "doubts": ["This is one patch of 1.5 nm² of one glass, whose sites differ from each other and from other patches'. It has strained small rings, and hollows about 5 Å deep.", "Some of these results are doubtful; see the notes after them."], "reacting_bonds": {"mechanism_searched": "The reacting Si atom gains OH, and the O atom from which it parts gains H.", "site_and_mechanism": "directly", "bonds_to_form": ["Si79–O102", "O68–H103"], "bonds_to_break": ["O102–H103", "Si79–O68"]}, "outcome": "One saddle was found on the path.", "values": [{"quantity": "barrier", "definition": "The energy of the saddle less that of the adsorbed complex. The path itself starts 0.58 eV above the latter, and no barrier between those two was calculated.", "eV": {"r²SCAN+rVV10": 1.71, "CCSD(T) on a cluster": 1.86, "HSE06-D3(BJ)": 1.82, "rev-vdW-DF2": 1.68, "RPBE": 1.8, "ωB97M-V": 1.78}, "agreement": "The slab's 4 methods with dispersion span 0.14 eV, or 8% of r²SCAN+rVV10's value.", "zero_point_term_to_add_eV": {"r²SCAN+rVV10": -0.08}}, {"quantity": "saddle's energy from the gas", "definition": "The energy of the saddle less that of the reactants apart. It's negative where the saddle lies below the gas's level.", "eV": {"r²SCAN+rVV10": 0.93, "CCSD(T) on a cluster": 1.16, "HSE06-D3(BJ)": 1.06, "rev-vdW-DF2": 0.94, "RPBE": 1.41, "ωB97M-V": 1.07}, "agreement": "The slab's 4 methods with dispersion agree on the sign, and span 0.14 eV, or 15% of r²SCAN+rVV10's value. RPBE, without dispersion, has the same sign as r²SCAN+rVV10.", "zero_point_term_to_add_eV": {"r²SCAN+rVV10": 0.03}}, {"quantity": "reverse barrier", "definition": "The energy of the saddle less that of the path's end.", "eV": {"r²SCAN+rVV10": 1.86, "CCSD(T) on a cluster": 2.01, "HSE06-D3(BJ)": 1.91, "rev-vdW-DF2": 1.76, "RPBE": 2.01, "ωB97M-V": 1.95}, "agreement": "The slab's 4 methods with dispersion span 0.19 eV, or 10% of r²SCAN+rVV10's value.", "zero_point_term_to_add_eV": {"r²SCAN+rVV10": -0.05}}, {"quantity": "adsorption energy", "definition": "The energy of the adsorbed complex less that of the reactants apart. It's negative where the gas binds, before it reacts. Only places near the reacting sites were searched.", "eV": {"r²SCAN+rVV10": -0.78, "CCSD(T) on a cluster": -0.7, "HSE06-D3(BJ)": -0.76, "rev-vdW-DF2": -0.74, "RPBE": -0.39, "ωB97M-V": -0.71}, "agreement": "The slab's 4 methods with dispersion agree on the sign, and span 0.07 eV, or 9% of r²SCAN+rVV10's value. RPBE, without dispersion, has the same sign as r²SCAN+rVV10.", "zero_point_term_to_add_eV": {"r²SCAN+rVV10": 0.11}}, {"quantity": "reaction energy", "definition": "The energy of the path's end less that of the reactants apart. It's negative where the step releases energy. The product is the minimum in which this path ends, and may not be the lowest.", "eV": {"r²SCAN+rVV10": -0.93, "CCSD(T) on a cluster": -0.85, "HSE06-D3(BJ)": -0.84, "rev-vdW-DF2": -0.82, "RPBE": -0.6, "ωB97M-V": -0.89}, "agreement": "The slab's 4 methods with dispersion agree on the sign, and span 0.11 eV, or 12% of r²SCAN+rVV10's value. RPBE, without dispersion, has the same sign as r²SCAN+rVV10.", "zero_point_term_to_add_eV": {"r²SCAN+rVV10": 0.08}}, {"quantity": "reaction energy to the lowest product found", "definition": "The same equation's energy, to the lowest product of a separate search over sites and conformers, which a learned potential proposed and DFT relaxed. No path to that product was calculated. This case's series take this value. Its route or site: directly. In it O68 is bonded to H103 and Si62; Si79 is bonded to O80, O70, O100 and O102; O102 is bonded to H104 and Si79; H103 is bonded to O68.", "eV": {"r²SCAN+rVV10": -1.2, "CCSD(T) on a cluster": -1.15, "HSE06-D3(BJ)": -1.13, "rev-vdW-DF2": -1.11, "RPBE": -0.84, "ωB97M-V": -1.18}, "agreement": "The slab's 4 methods with dispersion agree on the sign, and span 0.09 eV, or 7% of r²SCAN+rVV10's value. RPBE, without dispersion, has the same sign as r²SCAN+rVV10."}], "rate_constants": {"about": "log₁₀ of rates in s⁻¹ over one saddle at one site, by harmonic transition-state theory. Each takes its method's energies, and r²SCAN+rVV10's quantum vibrations of the atoms that the zero-point terms cover, with those under 50 cm⁻¹ raised to that. The spread is that of the methods with dispersion. It isn't the whole error, since tunnelling, other paths, anharmonic motion and the other atoms' entropy are left out. None is given where a barrier is too low for the theory, or from a molecule that the method binds by under 3kT. They haven't been checked against measurements, and aren't rates of growth or etching.", "tables": [{"of": "From the gas over the saddle. It's for a free site and an ideal gas at 1 Torr, and holds while adsorbed molecules mostly desorb again. None is given where they would mostly fill the site.", "rates": [{"celsius": 250, "log10_per_second": {"r²SCAN+rVV10": -7.3, "CCSD(T) on a cluster": -9.5, "HSE06-D3(BJ)": -8.6, "rev-vdW-DF2": -7.4, "RPBE": -12.0, "ωB97M-V": -8.6}, "spread_in_decades": 2.2}, {"celsius": 600, "log10_per_second": {"r²SCAN+rVV10": -3.7, "CCSD(T) on a cluster": -5.0, "HSE06-D3(BJ)": -4.4, "rev-vdW-DF2": -3.7, "RPBE": -6.4, "ωB97M-V": -4.4}, "spread_in_decades": 1.3}]}, {"of": "From the adsorbed complex over the saddle. The molecule can desorb instead, so this doesn't rank gases by how readily they react.", "rates": [{"celsius": 25, "log10_per_second": {"r²SCAN+rVV10": -15.3, "CCSD(T) on a cluster": -17.9, "HSE06-D3(BJ)": -17.1, "rev-vdW-DF2": -14.8, "RPBE": -16.9, "ωB97M-V": -16.4}, "spread_in_decades": 3.1}, {"celsius": 250, "log10_per_second": {"r²SCAN+rVV10": -3.4, "CCSD(T) on a cluster": -4.9, "HSE06-D3(BJ)": -4.5, "rev-vdW-DF2": -3.2, "RPBE": -4.4, "ωB97M-V": -4.1}, "spread_in_decades": 1.7}, {"celsius": 600, "log10_per_second": {"r²SCAN+rVV10": 2.8, "CCSD(T) on a cluster": 2.0, "HSE06-D3(BJ)": 2.2, "rev-vdW-DF2": 3.0, "RPBE": 2.3, "ωB97M-V": 2.5}, "spread_in_decades": 1.0}]}, {"of": "Backwards from the path's end over the saddle.", "rates": [{"celsius": 25, "log10_per_second": {"r²SCAN+rVV10": -18.6, "CCSD(T) on a cluster": -21.0, "HSE06-D3(BJ)": -19.4, "rev-vdW-DF2": -16.9, "RPBE": -21.1, "ωB97M-V": -20.1}, "spread_in_decades": 4.1}, {"celsius": 250, "log10_per_second": {"r²SCAN+rVV10": -5.5, "CCSD(T) on a cluster": -6.9, "HSE06-D3(BJ)": -6.0, "rev-vdW-DF2": -4.6, "RPBE": -7.0, "ωB97M-V": -6.4}, "spread_in_decades": 2.3}, {"celsius": 600, "log10_per_second": {"r²SCAN+rVV10": 1.3, "CCSD(T) on a cluster": 0.5, "HSE06-D3(BJ)": 1.1, "rev-vdW-DF2": 1.9, "RPBE": 0.5, "ωB97M-V": 0.8}, "spread_in_decades": 1.4}]}]}, "states": {"about": "All of these are r²SCAN+rVV10's, unless a key names another method. An atom's number is its place in the cell, and a bonded neighbour is any atom within about 1.3 times the sum of the covalent radii, which at a saddle can be a mere contact. Energies count from the surface before the step, with any arriving gas far away. An imaginary wavenumber is from DFT's curvature along a direction that the optimiser's model gave, so its size is a lower limit. Stiff vibrations are the harmonic ones above 1300 cm⁻¹, of the atoms around the reacting bonds alone. A slab's gap and edges are those of the whole thin slab at its k-points, surface states and underside included, so they aren't the material's own. Where a molecule has no bound empty level, its LUMO is a state of its box. The dipole is the whole cell's, and is positive where its positive end is on top.", "in_order": [{"state": "the surface before the step", "is": "a minimum", "lengths_Å": {"Si79–O68": 1.64}, "stiff_vibrations_per_cm": [3867], "bonded_neighbours_Å": {"O68": "Si62 1.63, Si79 1.64", "Si79": "O70 1.60, O100 1.63, O80 1.64, O68 1.64"}, "bader_charges_e": {"O68": -1.68, "Si79": 3.34}, "gap_eV": {"r²SCAN+rVV10": 6.22, "HSE06-D3(BJ)": 7.34}, "band_edges_from_the_vacuum_eV": {"r²SCAN+rVV10": {"highest_filled": -8.15, "lowest_empty": -1.93}, "HSE06-D3(BJ)": {"highest_filled": -9.09, "lowest_empty": -1.75}}, "dipole_e_Å": -0.49, "angles_deg": {"Si79–O68–Si62": 129}}, {"state": "the arriving gas", "is": "a molecule of H₂O", "lengths_Å": {"O102–H103": 0.96}, "stiff_vibrations_per_cm": [1642, 3811, 3913], "bonded_neighbours_Å": {"O102": "H103 0.96, H104 0.96", "H103": "O102 0.96"}, "bader_charges_e": {"O102": -1.13, "H103": 0.57}, "homo_lumo_gap_eV": {"r²SCAN+rVV10": 7.22, "HSE06-D3(BJ)": 7.97}}, {"state": "the adsorbed complex", "is": "a minimum off the path, the lowest that was found with the gas whole, which may lie at another site", "energy_eV": -0.78, "lengths_Å": {"O102–H103": 0.97, "O102–H101": 1.63, "H103–O92": 1.89}, "stiff_vibrations_per_cm": [1642, 3113, 3620, 3834], "bonded_neighbours_Å": {"O92": "H93 0.96, Si71 1.63", "H101": "O100 1.00", "O102": "H104 0.96, H103 0.97", "H103": "O102 0.97"}, "bader_charges_e": {"O92": -1.44, "H101": 0.67, "O102": -1.2, "H103": 0.63, "sum over the atoms from the gas": 0.03}, "gap_eV": {"r²SCAN+rVV10": 6.16, "HSE06-D3(BJ)": 7.31}, "dipole_e_Å": -0.69}, {"state": "the path's start", "is": "a minimum", "energy_eV": -0.2, "lengths_Å": {"Si79–O102": 2.66, "O68–H103": 3.2, "O102–H103": 0.97, "Si79–O68": 1.65}}, {"state": "the saddle", "is": "a saddle", "energy_eV": 0.93, "lengths_Å": {"Si79–O102": 1.81, "O68–H103": 1.33, "O102–H103": 1.11, "Si79–O68": 2.08}, "angles_deg": {"H103–O102–Si79": 87, "O68–Si79–O102": 69, "O102–H103–O68": 131, "Si79–O68–H103": 71}, "imaginary_wavenumber_per_cm": 608, "stiff_vibrations_per_cm": [1357, 2086, 3573, 3870], "bonded_neighbours_Å": {"O68": "Si62 1.61, Si79 2.08", "Si79": "O70 1.63, O80 1.64, O100 1.67, O102 1.81, O68 2.08", "O102": "H104 0.98, H103 1.11, Si79 1.81", "H103": "O102 1.11"}, "bader_charges_e": {"O68": -1.57, "Si79": 3.32, "O102": -1.36, "H103": 0.65, "sum over the atoms from the gas": -0.07}, "gap_eV": {"r²SCAN+rVV10": 6.21, "HSE06-D3(BJ)": 7.33}, "dipole_e_Å": -0.32}, {"state": "the path's end", "is": "a minimum", "energy_eV": -0.93, "lengths_Å": {"Si79–O102": 1.62, "O68–H103": 0.97, "O102–H103": 3.48, "Si79–O68": 3.53}, "stiff_vibrations_per_cm": [3763, 3805, 3882], "bonded_neighbours_Å": {"O68": "H103 0.97, Si62 1.62", "Si79": "O102 1.62, O100 1.62, O80 1.63, O70 1.64", "O102": "H104 0.96, Si79 1.62", "H103": "O68 0.97"}, "bader_charges_e": {"O68": -1.46, "Si79": 3.33, "O102": -1.44, "H103": 0.63, "sum over the atoms from the gas": -0.19}, "gap_eV": {"r²SCAN+rVV10": 6.31, "HSE06-D3(BJ)": 7.45}, "dipole_e_Å": -0.46}]}, "structures": {"about": "Positions in Å of the reacting groups and the atoms that hold them, with the vacuum along +z. The minima and saddles are r²SCAN+rVV10's. The slab is periodic in its plane, so two bonded atoms may be printed a cell apart.", "the path's start": "Si62 13.22 6.12 12.78; O68 11.71 6.16 13.38; O70 9.71 7.04 14.96; Si79 11.24 6.52 14.92; O80 12.16 7.82 15.40; O100 11.58 5.36 16.00; O102 9.88 4.32 14.33; H103 9.18 4.24 13.68; H104 9.56 3.89 15.13", "the saddle": "Si62 13.22 6.13 12.75; O68 11.72 6.18 13.36; O70 9.72 7.30 14.71; Si79 11.09 6.62 15.29; O80 12.29 7.71 15.50; O100 10.75 6.29 16.88; O102 10.97 4.85 14.96; H103 11.22 5.09 13.91; H104 10.07 4.53 15.15", "the path's end": "Si62 12.98 6.09 12.62; O68 11.37 5.91 12.64; O70 9.79 7.31 14.89; Si79 10.97 6.98 15.97; O80 12.14 8.11 15.82; O100 10.38 6.97 17.48; O102 11.50 5.46 15.74; H103 10.79 6.67 12.55; H104 11.34 5.11 14.85"}, "notes_on_the_results": {"doubts": ["The path's start lies 0.58 eV above the adsorbed complex. No path up to it was converged, so a higher saddle may lie there."]}, "run_times": ["search for the lowest product with the learned potential PET-MAD and D3(BJ) (104 atoms): 630 s on 16 vCPUs (AMD EPYC).", "search for the step's paths with the learned potential PET-MAD and D3(BJ) (104 atoms): 2,368 s on 16 vCPUs (AMD EPYC).", "starts for a second search with the learned potential PET-MAD and D3(BJ) (104 atoms): 438 s on 8 vCPUs (AMD EPYC).", "searches for saddles and their ends with a learned potential, and not DFT (104 atoms): 76 s on one shared H100.", "single points on a second search's paths with the learned potential PET-MAD and D3(BJ) (104 atoms): 247 s on 4 vCPUs (AMD EPYC).", "r²SCAN+rVV10 relaxation, with the learned potential PET-MAD choosing the steps, 10 runs (101 to 104 atoms): 39 to 148 s each on 16 vCPUs (AMD EPYC, AMD EPYC 9755, Intel Xeon, Intel Xeon Platinum 8488C).", "r²SCAN+rVV10 single point, with a search for lower electronic states, 13 runs (101 to 104 atoms): 41 to 164 s each on 16 vCPUs (AMD EPYC, AMD EPYC 9755, Intel Xeon).", "r²SCAN+rVV10 relaxation of a molecule in the DFT code, with the learned potential PET-MAD choosing the steps (3 atoms): 9 s on 8 vCPUs (AMD EPYC).", "r²SCAN+rVV10 single point of a molecule in the DFT code, with a search for lower electronic states (3 atoms): 13 s on 8 vCPUs (AMD EPYC).", "r²SCAN+rVV10 search for saddles and their ends in the DFT code, with the learned potential PET-MAD choosing the steps (104 atoms): 980 s on 16 vCPUs (Intel Xeon).", "first guesses at the step's saddles with the learned potential PET-MAD and D3(BJ) (104 atoms): 329 s on 16 vCPUs (Intel Xeon).", "relaxations with a learned potential, and not DFT (104 atoms): 34 s on one shared H100.", "checks of the proposed structures with the learned potential PET-MAD and D3(BJ) (104 atoms): 43 s on 8 vCPUs (Intel Xeon).", "rev-vdW-DF2 single point, with a search for lower electronic states, 2 runs (101 to 104 atoms): 29 to 59 s each on 16 vCPUs (AMD EPYC, AMD EPYC 9755).", "RPBE single point, with a search for lower electronic states, 2 runs (101 to 104 atoms): 31 to 35 s each on 16 vCPUs (AMD EPYC, AMD EPYC 9755).", "HSE06-D3(BJ) single point, with a search for lower electronic states (104 atoms): 220 s on 16 vCPUs (Intel Xeon 6975P-C).", "ωB97M-V single point, with a search for lower electronic states (104 atoms): 903 s on 16 vCPUs (AMD EPYC 9755).", "rev-vdW-DF2 single point of a molecule in the DFT code, with a search for lower electronic states (3 atoms): 9 s on 8 vCPUs (AMD EPYC).", "RPBE single point of a molecule in the DFT code, with a search for lower electronic states (3 atoms): 6 s on 8 vCPUs (AMD EPYC).", "HSE06-D3(BJ) single point of a molecule in the DFT code, with a search for lower electronic states (3 atoms): 11 s on 8 vCPUs (AMD EPYC).", "ωB97M-V single point of a molecule in the DFT code, with a search for lower electronic states (3 atoms): 30 s on 8 vCPUs (AMD EPYC).", "HSE06-D3(BJ) single point, with a search for lower electronic states (101 atoms): 15 s on one H200.", "ωB97M-V single point, with a search for lower electronic states (101 atoms): 22 s on one H200.", "rev-vdW-DF2 single points on 3 structures in the DFT code, with a search for lower electronic states (104 atoms): 199 s on 16 vCPUs (AMD EPYC 9755).", "RPBE single points on 3 structures in the DFT code, with a search for lower electronic states (104 atoms): 164 s on 16 vCPUs (AMD EPYC 9755).", "HSE06-D3(BJ) single points on 3 structures in the DFT code, with a search for lower electronic states (104 atoms): 37 s on one H100.", "ωB97M-V single points on 3 structures in the DFT code, with a search for lower electronic states (104 atoms): 68 s on one H100.", "r²SCAN+rVV10 force constants by finite differences in the DFT code, 4 runs (101 to 104 atoms): 364 to 894 s each on 16 vCPUs (AMD EPYC, AMD EPYC 9755, Intel Xeon, Intel Xeon 6975P-C).", "r²SCAN+rVV10 force constants by finite differences in the DFT code (3 atoms): 32 s on 8 vCPUs (AMD EPYC).", "single points of a molecule or a capped cluster in HSE06-D3(BJ), ωB97M-V, r²SCAN+rVV10, in a triple-zeta basis, in the DFT code, 6 runs (3 to 15 atoms): 2 to 24 s each on 8 vCPUs (AMD EPYC, AMD EPYC 9755, Intel Xeon).", "CCSD(T) of a molecule or a capped cluster in a triple-zeta basis, with MP2 in a quadruple-zeta one, in the DFT code, 5 runs (12 to 15 atoms): 35 to 89 s each on 16 vCPUs (AMD EPYC, AMD EPYC 9755, Intel Xeon).", "CCSD(T) of a molecule or a capped cluster in a triple-zeta basis, with MP2 in a quadruple-zeta one, in the DFT code (3 atoms): 3 s on 8 vCPUs (AMD EPYC)."]}